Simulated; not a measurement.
{"formula": "Yb2CdPb", "space_group": "Fm-3m", "property": "relaxed structure and formation energy", "method": {"name": "r²SCAN", "program": "dft", "known_error": "On alloys and other crystals with few anions or none in our tests, it missed measured formation enthalpies by 0.05 eV per atom and volumes by 1.5% on average. Its competing phases and elements may have used any of our builds. Put on one zero, their energies agreed within 0.13 meV per atom in nine of ten, but about one magnetic run in fifty ended in another state."}, "notes": ["A learned potential took the relaxation's first steps, and DFT finished it. No distortion of lower symmetry was looked for, except any that an order of spins or orbitals brings, so the crystal may be unstable against one.", "The values with spin–orbit coupling rest on a further run, with no atom moved. All the others leave it out.", "The hull is built from a list of measured and predicted phases of these elements, in the same method. Most of those were relaxed by a learned potential and then loosely by DFT, which in a few left the potential's cell as it was.", "Without spin–orbit coupling, which lowers free atoms of Tl, Pb, Bi and Po, the cohesive energy is too high.", "The states at the Fermi level are averaged over about 0.1 eV.", "The formation energy is relative to fcc Yb, hcp Cd and fcc Pb.", "Our list of phases has no other structure of this formula, so none was compared.", "The relaxed crystal is itself among the listed phases, one from the Materials Project.", "r²SCAN binds trivalent Yb too weakly, by about 0.6 eV for each Yb atom beyond its usual error, and divalent YbCl₂ by 0.4, in our tests against measurement. It also puts Yb's filled 4f levels too high, which narrows the gap of a compound of divalent Yb or closes it."], "caution": "Some of these results are doubtful; see the notes after them.", "values": {"formation_energy_eV_per_atom": -0.582, "energy_above_hull_meV_per_atom": 0, "cohesive_energy_eV_per_atom": 2.57, "band_gap_eV": 0.0, "states_at_fermi_level_per_eV_per_atom": 0.47, "unenhanced_sommerfeld_coefficient_mJ_per_K2_per_mol_of_atoms": 1.11, "density_g_per_cm3": 10.12, "volume_Å3_per_atom": 27.31, "magnetic_order": "none", "formation_energy_with_spin_orbit_eV_per_atom": -0.585, "band_gap_with_spin_orbit_eV": 0.0, "states_at_fermi_level_with_spin_orbit_per_eV_per_atom": 0.86, "dimensions_of_bonding": 3, "is_polar": false, "nearest_neighbours_Å": {"Yb–Cd": 3.29, "Yb–Pb": 3.29}, "neighbours": {"Yb": "4 Cd at 3.29 Å, 4 Pb at 3.29 Å and 6 Yb at 3.79 Å", "Cd": "8 Yb at 3.29 Å and 6 Pb at 3.79 Å", "Pb": "8 Yb at 3.29 Å and 6 Cd at 3.79 Å"}, "lowest_mixture_of_other_formulas": [{"formula": "Yb5Pb4", "space_group": "Pnma", "share_of_atoms": 0.375, "formation_energy_eV_per_atom": -0.671, "structure_is_by_analogy": true}, {"formula": "YbCd2", "space_group": "P6/mmm", "share_of_atoms": 0.375, "formation_energy_eV_per_atom": -0.365, "structure_is_by_analogy": true}, {"formula": "Yb2Pb", "space_group": "P6_3/mmc", "share_of_atoms": 0.25, "formation_energy_eV_per_atom": -0.64, "structure_is_by_analogy": true}], "energy_above_that_mixture_meV_per_atom": -34}, "structure": {"cell": {"a": 7.588}, "sites": [["Yb", "8c", 0.25, 0.25, 0.25], ["Cd", "4a", 0, 0, 0], ["Pb", "4b", 0.5, 0.5, 0.5]], "relaxed_in": "r²SCAN", "before_relaxation": {"source": "a calculated one from the Alexandria database", "space_group": "Fm-3m", "cell": {"a": 7.677}, "sites": [["Yb", "8c", 0.25, 0.25, 0.25], ["Cd", "4a", 0, 0, 0], ["Pb", "4b", 0.5, 0.5, 0.5]]}}, "notes_on_the_results": {"notes": ["No lower state came from starting with parallel spins.", "Spin–orbit coupling's change in the states at the Fermi level is so large that it may come from a sharp peak in the density of states, and is then unreliable."]}, "run_times": {"relaxation_and_ground_state": ["The learned potential PET-MAD, first guess at the structure, which DFT may not use (4 atoms): 13 s on 4 vCPUs (AMD EPYC).", "r²SCAN single point, 3 runs (4 atoms): from 6 s (7×7×7 k-mesh, light settings) to 10 s (7×7×7 k-mesh, spin-polarised, light settings) on 4 vCPUs (Intel Xeon), summing to 24 s.", "r²SCAN relaxation, 3 runs (4 atoms): from 8 s (7×7×7 k-mesh, 2 steps) to 24 s (2,000 k-points, 4 steps) on 4 vCPUs (Intel Xeon), summing to 41 s.", "r²SCAN single point (4 atoms, 7×7×7 k-mesh, spin-polarised, light settings): 14 s on 4 vCPUs (Intel Xeon).", "r²SCAN single point with band energies (4 atoms, 432 k-points, bands at 72 k-points): 10 s on 4 vCPUs (Intel Xeon).", "r²SCAN single point with density of states (4 atoms, 11×11×11 k-mesh): 16 s on 4 vCPUs (Intel Xeon).", "r²SCAN+SOC single point with density of states (4 atoms, 11×11×11 k-mesh): 14 s on 16 vCPUs (Intel Xeon).", "Together these used 12 vCPU-minutes."]}}